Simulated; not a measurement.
{"formula": "Zn3MnO4", "space_group": "Pmn2_1", "property": "infrared spectrum", "method": {"name": "r²SCAN+U (U = 1.7 eV on Mn), from the harmonic vibrations at Γ and the Born charges, with those charges from Berry phases, and with the electronic permittivity in HSE06", "program": "dft", "known_error": "In our tests of r²SCAN on 200 measured infrared and Raman lines of 41 crystals, half of the frequencies were within 1.6% and nine in ten within 7%, soft ones worst, but no intensity was compared with a measurement; none of those tests was on a magnet."}, "notes": ["In our tests HSE06's electronic permittivity was 5% below the measured one in MnO, and 7 to 25% below PBEsol+U's in four oxides.", "By symmetry, the optical modes are 10A2, seen in Raman spectra alone; and 13A1 + 9B1 + 13B2, seen in both Raman and infrared spectra.", "Only a few kinds of bond are examined in naming a mode's motion, so it may also stretch others.", "The lines are at their harmonic, transverse frequencies. Stability away from Γ wasn't calculated. Intensities are areas, averaged over directions and for a mole of the formula as it's written. A relative one has the largest as 100, and is null where symmetry forbids the line. Brackets give the direction of the field that is absorbed. Only the main shares of the kinetic energy are given.", "The remaining notes are on the crystal's structure and ground state.", "In our tests on oxides of divalent Mn or Ni, the gap in r²SCAN with a U was mostly too narrow, by up to 1.8 eV.", "r²SCAN+U can choose the wrong magnetic order, or give one to a crystal that really has none."], "caution": "Some of these results are doubtful; see the notes after them.", "values": {"infrared_active_lines": 35, "strongest_line_cm-1": 371, "its_intensity_km_per_mol": 1389, "total_intensity_km_per_mol": 4129, "highest_polar_longitudinal_frequency_cm-1": 584, "lines": [{"frequency_cm-1": 84, "symmetry": "A2", "relative_intensity": null, "raman_active": true, "kinetic_energy": "Zn 66%, Mn 19%, O 15%"}, {"frequency_cm-1": 90, "symmetry": "A2", "relative_intensity": null, "raman_active": true, "kinetic_energy": "Zn 63%, Mn 22%, O 16%"}, {"frequency_cm-1": 91, "symmetry": "A1 (∥ c)", "relative_intensity": 0, "raman_active": true, "kinetic_energy": "Zn 65%, Mn 20%, O 15%"}, {"frequency_cm-1": 118, "symmetry": "B2 (∥ b)", "relative_intensity": 0, "raman_active": true, "kinetic_energy": "Zn 75%"}, {"frequency_cm-1": 118, "symmetry": "A2", "relative_intensity": null, "raman_active": true, "kinetic_energy": "Zn 89%"}, {"frequency_cm-1": 119, "symmetry": "B1 (∥ a)", "relative_intensity": 0, "raman_active": true, "kinetic_energy": "Zn 76%"}, {"frequency_cm-1": 124, "symmetry": "B2 (∥ b)", "relative_intensity": 0, "raman_active": true, "kinetic_energy": "Mn 51%, Zn 37%"}, {"frequency_cm-1": 125, "symmetry": "A1 (∥ c)", "relative_intensity": 0, "raman_active": true, "kinetic_energy": "Zn 53%, Mn 35%"}, {"frequency_cm-1": 132, "symmetry": "B1 (∥ a)", "relative_intensity": 0, "raman_active": true, "kinetic_energy": "Zn 70%, Mn 19%"}, {"frequency_cm-1": 159, "symmetry": "A2", "relative_intensity": null, "raman_active": true, "kinetic_energy": "Zn 87%"}, {"frequency_cm-1": 162, "symmetry": "B1 (∥ a)", "relative_intensity": 0, "raman_active": true, "kinetic_energy": "Zn 85%"}, {"frequency_cm-1": 164, "symmetry": "A1 (∥ c)", "relative_intensity": 0, "raman_active": true, "kinetic_energy": "Zn 71%, Mn 21%"}, {"frequency_cm-1": 167, "symmetry": "B2 (∥ b)", "relative_intensity": 0, "raman_active": true, "kinetic_energy": "Zn 52%, Mn 40%"}, {"frequency_cm-1": 168, "symmetry": "A1 (∥ c)", "relative_intensity": 0, "raman_active": true, "kinetic_energy": "Zn 52%, Mn 40%"}, {"frequency_cm-1": 214, "symmetry": "B2 (∥ b)", "relative_intensity": 0, "raman_active": true, "kinetic_energy": "Zn 88%"}, {"frequency_cm-1": 223, "symmetry": "A2", "relative_intensity": null, "raman_active": true, "kinetic_energy": "Zn 53%, Mn 38%"}, {"frequency_cm-1": 233, "symmetry": "B2 (∥ b)", "relative_intensity": 0, "raman_active": true, "kinetic_energy": "Zn 68%, Mn 26%"}, {"frequency_cm-1": 238, "symmetry": "A1 (∥ c)", "relative_intensity": 0, "raman_active": true, "kinetic_energy": "Zn 83%, Mn 17%"}, {"frequency_cm-1": 246, "symmetry": "B1 (∥ a)", "relative_intensity": 0, "raman_active": true, "kinetic_energy": "Zn 69%, Mn 30%"}, {"frequency_cm-1": 257, "symmetry": "A1 (∥ c)", "relative_intensity": 0, "raman_active": true, "kinetic_energy": "Zn 73%, Mn 26%"}, {"frequency_cm-1": 259, "symmetry": "B2 (∥ b)", "relative_intensity": 0, "raman_active": true, "kinetic_energy": "Zn 75%, Mn 23%"}, {"frequency_cm-1": 371, "symmetry": "A1 (∥ c)", "relative_intensity": 100, "raman_active": true, "kinetic_energy": "O 80%", "motion": "stretches Zn–O"}, {"frequency_cm-1": 392, "symmetry": "B1 (∥ a)", "relative_intensity": 97, "raman_active": true, "kinetic_energy": "O 80%, Zn 15%", "motion": "stretches Zn–O"}, {"frequency_cm-1": 393, "symmetry": "B2 (∥ b)", "relative_intensity": 96, "raman_active": true, "kinetic_energy": "O 80%", "motion": "stretches Zn–O"}, {"frequency_cm-1": 410, "symmetry": "B2 (∥ b)", "relative_intensity": 0, "raman_active": true, "kinetic_energy": "O 87%", "motion": "stretches Mn–O"}, {"frequency_cm-1": 415, "symmetry": "A2", "relative_intensity": null, "raman_active": true, "kinetic_energy": "O 85%", "motion": "stretches Zn–O"}, {"frequency_cm-1": 421, "symmetry": "A1 (∥ c)", "relative_intensity": 0, "raman_active": true, "kinetic_energy": "O 84%", "motion": "stretches Zn–O"}, {"frequency_cm-1": 422, "symmetry": "A2", "relative_intensity": null, "raman_active": true, "kinetic_energy": "O 83%", "motion": "stretches Zn–O and Mn–O"}, {"frequency_cm-1": 427, "symmetry": "B2 (∥ b)", "relative_intensity": 0, "raman_active": true, "kinetic_energy": "O 87%", "motion": "stretches Zn–O"}, {"frequency_cm-1": 438, "symmetry": "A2", "relative_intensity": null, "raman_active": true, "kinetic_energy": "O 88%", "motion": "stretches Zn–O"}, {"frequency_cm-1": 444, "symmetry": "B1 (∥ a)", "relative_intensity": 0, "raman_active": true, "kinetic_energy": "O 86%", "motion": "stretches Zn–O and Mn–O"}, {"frequency_cm-1": 450, "symmetry": "A1 (∥ c)", "relative_intensity": 0, "raman_active": true, "kinetic_energy": "O 88%", "motion": "stretches Zn–O"}, {"frequency_cm-1": 454, "symmetry": "A1 (∥ c)", "relative_intensity": 1, "raman_active": true, "kinetic_energy": "O 94%", "motion": "stretches Mn–O and Zn–O"}, {"frequency_cm-1": 461, "symmetry": "B1 (∥ a)", "relative_intensity": 0, "raman_active": true, "kinetic_energy": "O 90%", "motion": "stretches Zn–O"}, {"frequency_cm-1": 477, "symmetry": "B2 (∥ b)", "relative_intensity": 0, "raman_active": true, "kinetic_energy": "O 92%", "motion": "stretches Zn–O"}, {"frequency_cm-1": 484, "symmetry": "A1 (∥ c)", "relative_intensity": 0, "raman_active": true, "kinetic_energy": "O 93%", "motion": "stretches Zn–O"}, {"frequency_cm-1": 487, "symmetry": "A2", "relative_intensity": null, "raman_active": true, "kinetic_energy": "O 91%", "motion": "stretches Zn–O"}, {"frequency_cm-1": 488, "symmetry": "B1 (∥ a)", "relative_intensity": 0, "raman_active": true, "kinetic_energy": "O 93%", "motion": "stretches Zn–O"}, {"frequency_cm-1": 504, "symmetry": "A1 (∥ c)", "relative_intensity": 0, "raman_active": true, "kinetic_energy": "O 97%", "motion": "stretches Mn–O and Zn–O"}, {"frequency_cm-1": 513, "symmetry": "B1 (∥ a)", "relative_intensity": 0, "raman_active": true, "kinetic_energy": "O 100%", "motion": "stretches Zn–O"}, {"frequency_cm-1": 516, "symmetry": "B2 (∥ b)", "relative_intensity": 0, "raman_active": true, "kinetic_energy": "O 96%"}, {"frequency_cm-1": 530, "symmetry": "A2", "relative_intensity": null, "raman_active": true, "kinetic_energy": "O 94%", "motion": "stretches Zn–O"}, {"frequency_cm-1": 533, "symmetry": "B2 (∥ b)", "relative_intensity": 0, "raman_active": true, "kinetic_energy": "O 97%", "motion": "stretches Zn–O"}, {"frequency_cm-1": 535, "symmetry": "A1 (∥ c)", "relative_intensity": 0, "raman_active": true, "kinetic_energy": "O 99%", "motion": "stretches Zn–O"}, {"frequency_cm-1": 541, "symmetry": "B2 (∥ b)", "relative_intensity": 0, "raman_active": true, "kinetic_energy": "O 95%", "motion": "stretches Zn–O"}]}, "structure": {"cell": {"a": 6.547, "b": 5.672, "c": 5.264}, "sites": [["Zn", "2a", 0, 0.1719, 0], ["Zn", "4b", 0.2494, 0.665, 0.0007], ["Mn", "2a", 0, 0.8353, 0.5005], ["O", "2a", 0, 0.1793, 0.6243], ["O", "2a", 0, 0.8371, 0.1067], ["O", "4b", 0.2434, 0.3379, 0.1253]], "relaxed_in": "r²SCAN+U (U = 1.7 eV on Mn)", "starting_structure": "a calculated one from the Alexandria database"}, "ground_state": {"method": "r²SCAN+U", "program": "dft", "energy_above_hull_meV_per_atom": 12, "magnetic_order": "ferromagnetic", "kind_of_order_is_decided_in_this_method": false}, "notes_on_the_results": {"notes": ["The second strongest line, at 392 cm⁻¹, is 97% as strong as the strongest, so a small error could make them change places.", "The Born charges, as means over directions and each element's atoms, are 2.10 for Zn, 2.18 for Mn and −2.12 for O.", "The remaining notes are on the crystal's structure and ground state.", "The magnetic order is undecided, since the lowest states are too close to rank with confidence.", "The gap depends on the order: in r²SCAN+U and on the same k-points, another state, with opposed spins and no net moment, has a gap that is 0.39 eV wider."]}, "run_times": {"this_property": ["r²SCAN+U finite-difference Γ-point phonons with their ground state (16 atoms, 200 k-points, spin-polarised): 5.2 min on 16 vCPUs (AMD EPYC).", "r²SCAN+U single point with Berry-phase polarisation, 29 runs (16 atoms, 294 k-points, spin-polarised): 15 to 87 s each on 16 vCPUs, summing to 25 min.", "HSE06 single point (16 atoms, 48 k-points, spin-polarised): 37 s on 16 vCPUs (AMD EPYC).", "HSE06 DFPT permittivity and Born charges with their ground state (16 atoms, 48 k-points, 384-point k-mesh for the field's response in a reduced basis, 18-point k-mesh for the exact exchange in that response, spin-polarised): 71 min on 32 vCPUs (Intel Xeon).", "Together these used 46 vCPU-hours."]}}